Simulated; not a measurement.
{"formula": "Fe13Ge3", "space_group": "Pm-3m", "property": "orbital make-up of the electronic states", "method": {"name": "r²SCAN, with Löwdin's projections of the states", "program": "our DFT code", "known_error": "In our tests on 61 crystals, our DFT code and VASP agreed within 0.05 eV on a centre and 1 point on a share nine times in ten, but another choice of orbitals often changes a share by 10 to 60% of itself, and typically moves a centre by 0.1 eV, or by 0.3 for an early metal's d and 0.7 for a metal's p."}, "notes": ["Our DFT code projects the states on free atoms' orbitals, made orthogonal by Löwdin's method, and our own script averages over energy, so counts and shares are approximate.", "A shell's centre is the mean energy of the middle 80% of its filled states, over all its element's atoms, and its marks are the means around their 10% and 90% points. Its count includes its share of the bonds, so a formally empty shell has one too.", "Energies are from the Fermi level, and states are counted down to −12 eV, or −17 for Ge 4s and Ge 4p. A shell may have gaps between its marks, so its centre is a mean and needn't be a level. Weight in a distant band can pull a mark far out, and the centre too.", "Densities of states are of both spins, and are converged to about 5%, except beside narrow peaks and in dips. Those at the Fermi level are averaged over about 0.1 eV, so beside a steep edge they take in its tail.", "The rest of the states lies in shells that aren't named, such as most elements' outer s, or in no orbital, as between the atoms. Most metals' empty p shells aren't projected on, so their neighbours' counts and shares take in part of that weight.", "The remaining notes are on the crystal's structure and ground state.", "r²SCAN puts the magnetic metals Cr, Fe and Co too low in energy beside many of their compounds, so one that has been made can seem unstable, most of all where that element is among its competing phases.", "r²SCAN can give a metal moments that are too large, or that the real one lacks, and can choose the wrong order."], "values": {"filled_shells": {"Fe 3d": {"electrons_per_atom": 6.8, "centre_eV": -2.66, "lower_mark_eV": -4.8, "upper_mark_eV": -1.0}, "Ge 4s": {"electrons_per_atom": 1.5, "centre_eV": -10.07, "lower_mark_eV": -11.4, "upper_mark_eV": -4.5}, "Ge 4p": {"electrons_per_atom": 3.4, "centre_eV": -4.62, "lower_mark_eV": -6.8, "upper_mark_eV": -1.5}}, "states_at_the_fermi_level_per_eV_per_atom": 0.65, "mean_states_per_eV_per_atom_in_ranges_from_the_fermi_level": {"−1.5 to 0 eV": 0.94, "−0.3 to 0 eV": 0.64, "0 to 0.3 eV": 0.69, "0 to 1.5 eV": 0.56}, "shares_at_the_fermi_level_percent": {"Fe 3d": 82, "Ge 4p": 7, "Ge 4s": 1, "the rest": 10}, "states_at_the_fermi_level_per_eV_per_atom_of_its_element": {"Fe 3d": 0.66, "Ge 4s": 0.048, "Ge 4p": 0.23}}, "structure": {"cell": {"a": 5.775}, "sites": [["Fe", "1a", 0, 0, 0], ["Fe", "1b", 0.5, 0.5, 0.5], ["Fe", "3c", 0, 0.5, 0.5], ["Fe", "8g", 0.2543, 0.2543, 0.2543], ["Ge", "3d", 0.5, 0, 0]], "relaxed_in": "r²SCAN", "starting_structure": "a calculated one from the Materials Project"}, "ground_state": {"method": "r²SCAN", "program": "our DFT code", "energy_above_hull_meV_per_atom": 31, "magnetic_order": "ferromagnetic"}, "notes_on_the_results": {"notes": ["Within 1.5 eV of the Fermi level the density of states, per eV and atom and averaged over about 0.1 eV, is highest (1.83) at −1.40 eV. Within 1.5 eV of the Fermi level it is lowest (0.29) at +1.00 eV."]}, "run_times": {"this_property": ["Our DFT code, r²SCAN single point with density of states (16 atoms, 6×6×6 k-mesh, 12×12×12 k-mesh for the density of states, spin-polarised): 50 s on 16 vCPUs (AMD EPYC)."]}}